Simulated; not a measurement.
{"formula": "AgNbO3", "space_group": "Pbcm", "property": "relaxed structure and ground state", "method": {"name": "r²SCAN+D4", "program": "dft", "in_general": "The crystal is relaxed with density functional theory in a plane-wave PAW code, using r²SCAN+D4, with spin. That is r²SCAN, a meta-GGA functional, with the D4 correction for dispersion forces. DFT starts from a learned potential's guess (PET-MAD or PET-OMat) where that lies near the starting structure, and from the starting structure too where the guess goes far. A few collinear magnetic orders are tried wherever a moment survives, and the relaxation keeps the starting symmetry unless such an order lowers it. All this is at 0 K, for perfectly ordered crystals, without zero-point energy, spin–orbit coupling or a Hubbard U. D4 adds an attraction between pairs of atoms, whose strength goes by their elements, their numbers of neighbours and their estimated charges, and a term for triples. For many elements the pairs' strength can change abruptly with the number of neighbours, which put steps of up to 40 meV per atom in the energies of their measured crystals as we scaled the cells. Such steps turned up with Be, Na, Mg, K, Ca, Cr, Mn, Fe, Co, Ni, Rb, Sr, Tc, Ru, Pd, In, Sn, Cs, Ba, Eu, Re, Os, Tl and Pb, though seldom with some of them. Smaller ones, of up to about 7 meV per atom, also turned up with some of the other elements, most often Mo and W."}, "structure": {"cell": {"a": 5.554, "b": 5.616, "c": 15.552}, "sites": [["Ag", "4c", 0.242, 0.25, 0], ["Ag", "4d", 0.2382, 0.221, 0.25], ["Nb", "8e", 0.2562, 0.7196, 0.125], ["O", "4c", 0.8097, 0.25, 0], ["O", "4d", 0.3069, 0.7713, 0.25], ["O", "8e", 0.041, 0.0343, 0.6401], ["O", "8e", 0.4605, 0.0412, 0.1099]], "relaxed_in": "r²SCAN+D4", "starting_structure": "a measured one from the Crystallography Open Database", "before_relaxation": {"space_group": "Pbcm", "cell": {"a": 5.546, "b": 5.603, "c": 15.636}, "sites": [["Ag", "4c", 0.2445, 0.25, 0], ["Ag", "4d", 0.2423, 0.2274, 0.25], ["Nb", "8e", 0.2548, 0.7234, 0.125], ["O", "4c", 0.8043, 0.25, 0], ["O", "4d", 0.3022, 0.7664, 0.25], ["O", "8e", 0.0334, 0.0273, 0.6387], ["O", "8e", 0.4662, 0.0364, 0.1113]]}}, "values": {"volume_Å3_per_atom": 12.13, "density_g_per_cm3": 6.81, "formation_energy_eV_per_atom": -2.123, "band_gap_eV": 2.04, "least_direct_gap_eV": 2.07, "magnetic_order": "none"}, "measured": ["Measured at 292 K: a = 5.546 Å, b = 5.603 Å and c = 15.636 Å (Fábry et al., Acta Crystallographica C, 2000; COD 1100916). The relaxed volume is 0.2% smaller. In the measured cell, the relaxed fractional coordinates put every atom within 0.07 Å of its measured place."], "notes_on_the_results": {"notes": ["Relaxed AgNbO₃: space group Pbcm, 40 atoms in the primitive cell, 12.13 Å³ per atom, 6.81 g/cm³", "Neighbours: Ag1 has 9 O (3 at 2.40 and 6 at 2.73 to 2.89 Å) [3 more O at 3.12 to 3.15 Å]. Ag2 has 8 O at 2.45 to 2.72 Å [2 more O at 3.04 to 3.11 Å]. Nb has 6 O at 1.88 to 2.17 Å [NbO₆ octahedron, uneven bonds, angles 83 to 98°]. O1 has 2 Nb at 1.99 Å (159° apart) and 3 Ag (1 at 2.40 and 2 at 2.82 Å). O2 has 2 Nb at 1.99 Å (156° apart) and 2 Ag at 2.54 and 2.55 Å. O3 has 2 Nb at 1.88 and 2.17 Å (163° apart) and 3 Ag (1 at 2.45, 1 at 2.72 and 1 at 2.73 Å). O4 has 2 Nb at 1.88 and 2.15 Å (151° apart) and 3 Ag (1 at 2.40, 1 at 2.70 and 1 at 2.89 Å). The shortest Ag–Nb distance is 3.28 Å, Ag–Ag 3.86 Å and Nb–Nb 3.89 Å.", "Formation energy: −2.123 eV per atom, from fcc Ag (space group Fm-3m), bcc Nb (space group Im-3m) and O₂ molecules.", "Magnetism: no moments survive from a start with parallel spins.", "Band gap (r²SCAN+D4): 2.04 eV, indirect, from a point near k = (0.45, 0.15, 0) to a point near k = (0.5, 0.48, 0). The least direct gap is 2.07 eV, at a point near k = (0.5, 0.47, 0). Here k is in the reciprocal axes of the conventional cell."]}, "run_times": {"this_calculation": ["The learned potential PET-MAD, first guess at the structure, which DFT may not use (40 atoms): 9 s on 4 vCPUs (AMD EPYC).", "r²SCAN+D4 single point (40 atoms, 18 k-points, spin-polarised): 28 s on 4 vCPUs (AMD EPYC).", "r²SCAN+D4 single point (40 atoms, 100 k-points): 12 s on 16 vCPUs (AMD EPYC).", "r²SCAN+D4 relaxation (40 atoms, 18 k-points, 7 steps): 12 s on 16 vCPUs (AMD EPYC).", "r²SCAN+D4 single point with band energies, 4 runs (40 atoms, 18 k-points): from 10 s (bands at 17 k-points) to 15 s (bands at 49 k-points) on 16 vCPUs (AMD EPYC), summing to 49 s.", "r²SCAN+D4 single point with band energies (40 atoms, 18 k-points, bands at 5 k-points): 24 s on 4 vCPUs (AMD EPYC).", "Together these used 24 vCPU-minutes."]}}